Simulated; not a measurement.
{"formula": "Sr2ScSbO6", "space_group": "P2_1/c", "property": "point defect", "of": {"defect": "Sc vacancy"}, "method": {"name": "r²SCAN supercell at one k-point, searched from several starting structures in PBEsol, corrected for its size, and set against HSE06's band edges", "program": "VASP 6.6.1, with our DFT code for the band edges and the permittivity, and pydefect 0.10.1 for the correction", "known_error": "This sort of defect wasn't checked systematically, but donors' levels deeper than 0.1 eV were 0.4 eV from measured ones on average, and anion vacancies' 0.6 eV, and localised holes were up to 0.8 eV too deep; formation energies were 0.5 eV off for Schottky and Frenkel pairs, nearly all in halides, and a like calculation of neutral oxygen vacancies was 0.8 eV off."}, "notes": ["Charges from +3 to −3 were calculated, in a supercell of 80 atoms whose images lie 11.4 Å apart. There, at one mean-value k-point, away from Γ, VASP relaxed 57 defect structures with PBEsol, and then, with r²SCAN, the best at each charge that the defect held. A relaxation stops, often at its first step in the second functional, once it is predicted to gain under 4 meV more in the first or 8 meV in the second, and that gain is counted. One that runs out of steps may have up to 50 meV left. The size correction (after Kumagai and Oba) uses a static permittivity of 18 to 21 by axis.", "The remaining notes are on the crystal's structure and ground state.", "The gap in r²SCAN is typically 20 to 30% too narrow, by our tests."], "caution": "Some of these results are doubtful; see the notes after them.", "values": {"host_band_gap_eV": 5.71, "stable_charges": null, "transition_levels": [{"charges": "+3/+2", "above_valence_band_eV": 0.78, "below_conduction_band_eV": 4.93}, {"charges": "+2/+1", "above_valence_band_eV": 0.86, "below_conduction_band_eV": 4.85}, {"charges": "+1/0", "above_valence_band_eV": 1.18, "below_conduction_band_eV": 4.53}, {"charges": "0/-1", "above_valence_band_eV": null, "below_conduction_band_eV": null}, {"charges": "-1/-2", "above_valence_band_eV": null, "below_conduction_band_eV": null}, {"charges": "-2/-3", "above_valence_band_eV": 1.52, "below_conduction_band_eV": 4.18, "kind": "hole localised at the defect"}], "formation_energy_with_fermi_level_at_valence_band_top_eV": {"+3": 2.56, "+2": 3.34, "+1": 4.2, "0": 5.38, "-1": null, "-2": 7.75, "-3": 9.28}, "formation_energy_with_fermi_level_in_mid_gap_eV": 0.72, "growth_for_these_energies": {"favours_the_defect": "most", "chemical_potentials_from_elements_at_0_K_eV": {"Sc": -8.96}, "in_equilibrium_with": ["O₂ gas at 1000 K and 1 bar", "solid Sr₆Sb₂O₁₁ (structure by analogy)", "solid Sr₂Sb₂O₇ from the Materials Project"]}, "opposite_growth": {"chemical_potentials_from_elements_at_0_K_eV": {"Sc": -5.02}, "in_equilibrium_with": ["elemental Sb", "solid SrSc₂O₄ from the Materials Project", "solid SrO from the Materials Project"], "adds_to_formation_energy_eV": 3.95}, "unpaired_electrons": {"+3": 0, "+2": 1, "+1": 0, "0": 1, "-1": 0, "-2": 1, "-3": 0}, "capture_of_a_carrier": {"charge_before": -2, "captures": "electron", "zero_phonon_line_eV": 4.18, "relaxation_energy_eV": 1.38, "mean_phonon_energy_meV": 53, "huang_rhys_factor": 25.9, "classical_barrier_to_nonradiative_capture_eV": 1.43, "emission_peak_if_radiative_eV": 2.81, "emission_width_at_300_K_eV": 0.72}}, "structure": {"cell": {"a": 5.7, "b": 5.689, "c": 9.848, "beta": 125.3}, "sites": [["Sr", "4e", 0.254, 0.0167, 0.7503], ["Sc", "2a", 0, 0, 0], ["Sb", "2d", 0.5, 0, 0.5], ["O", "4e", 0.2001, 0.0074, 0.2568], ["O", "4e", 0.2641, 0.7212, 0.0296], ["O", "4e", 0.3098, 0.2333, 0.0297]], "relaxed_in": "r²SCAN", "starting_structure": "a calculated one from the Materials Project"}, "ground_state": {"method": "r²SCAN", "program": "our DFT code", "energy_above_hull_meV_per_atom": 0, "magnetic_order": "none"}, "notes_on_the_results": {"notes": ["Aligned by the mean electrostatic potential, HSE06's valence-band top lies 0.79 eV below r²SCAN's, and its conduction-band bottom 0.44 eV above r²SCAN's, whose gap is 4.47 eV with the supercell's settings. These values leave out spin–orbit coupling, which hardly changes the ground state's gap. Unless it is said below, a deep level stays put while those edges move, so its depth changes by that edge's shift.", "The charges' crossing (0/−3) lies 1.30 eV above the valence-band top. At the level (−2/−3) the hole is localised on a single O (one with 1 Sb and 4 Sr neighbours). Its energy is taken from the orbital that it empties, in the distorted cell with that orbital filled, since r²SCAN would spread it out, and moves with the valence-band top from r²SCAN to HSE06.", "At a charge of −3, its 6 nearest O (at first 2.09 Å away) move about 0.1 Å outwards. At a charge of 0, with one unpaired electron and 81% of the atoms' spin on two O, one O atom nearby moves 1.5 Å, and then has 1 O at 1.37 Å. At a charge of +1, one O atom nearby moves 1.9 Å, and then has 2 O at 1.47 to 1.49 Å. At a charge of +2, with one unpaired electron and 69% of the atoms' spin on two O, one O atom nearby moves 1.8 Å, and then has 2 O at 1.33 to 1.41 Å. At a charge of +3, one O atom nearby moves 2.0 Å, into the empty site, and then has 2 O at 1.42 to 1.51 Å, while one other O atom moves 1.5 Å, and 4 atoms have between them formed 3 O–O bonds of 1.42 to 1.51 Å. At a charge of −2 the defect has the localised hole. 64% of its orbital is on one O, with 23% on another O nearby. The first O's bond to Sb, of 1.92 Å, lengthens by 0.06 Å, and its 4 bonds to Sr, of 2.48 to 2.99 Å, change by between −0.01 and +0.35 Å. The O moves 0.23 Å relative to those neighbours.", "At a charge of −1 it or the atoms near it can rearrange, but the best such structure that was found misses being stable by 0.69 eV where it comes nearest: one O atom nearby moves 1.2 Å, and then has 1 O at 1.51 Å.", "At a charge of −2 the defect can capture an electron from the conduction-band bottom, which frees 4.18 eV. The atoms then move, by 3.4 amu^½ Å in mass-weighted distance, and give 1.38 eV to phonons, so the emission peaks at 2.81 eV. Of that relaxation, 0.39 eV is the correction for the cell's size, mostly for the ions' polarisation beyond it. The motion and its forces are only those within the cell. By the forces that set off that motion, the phonons' mean energy is 53 meV, and so the Huang–Rhys factor is 26. That makes the band 0.64 eV wide at half its height in the cold, and 0.72 eV at 300 K. The two states' parabolas cross 1.4 eV up, which is the classical barrier to capture without light. Any error in HSE06's gap passes into these energies. Stiff modes rule the phonons' mean energy, so the Huang–Rhys factor is a lower bound. The electron is taken from its band's edge, though by this method it first traps itself in this crystal, by 0.66 eV, which would lower the zero-phonon line by as much. In our tests in GaN, this method's emission peaks were 0.15 to 0.9 eV too low.", "At a charge of +3 and +1 at least one starting structure didn't settle, or rearranged the whole cell, and is left out. At a charge of −1 or above, the vacancy's holes can bond the anions around it in many ways. So further starting structures brought those anions together, or moved one towards the empty site. The most promising new structures, if any, were also relaxed in r²SCAN, and count where it finds them clearly lower. A still lower one isn't ruled out.", "Where this defect's charge is +3, +2 or +1, an atom has left its site, or a carrier lies some way off, so the defect has no clear centre. The size correction's point charge is then put at whichever of several places, among the defect's parts, makes the correction largest. One point charge describes so extended a defect only roughly, so those energies and their levels are less sure.", "The closed shell at a charge of −1 came out unstable beside a stable open one, from whose structure it wasn't started. So a lower form or spin of it may have been missed, and its energy and levels aren't settled. With the Fermi level at the valence-band top, Sb on Sc's site and a distant vacancy of Sb together cost 3.3 eV less, so there this vacancy may turn into such a pair. By this method a hole also traps itself in the perfect crystal, by 0.47 eV, so no more than the rest of its depth binds it to the defect.", "These numbers aren't settled, and are only for information. The charges that came out stable are +3, +2, +1, 0, −2 and −3. With the Fermi level at the valence-band top, the formation energy came out at 7.26 eV at a charge of −1. Counted from the valence-band top, the runs put the level (0/−2) at 1.19 eV.", "O₂ is taken as no richer than at 1000 K and 1 bar, and all else is at 0 K. With the Fermi level less than 2.61 eV below the conduction-band bottom its energy is below zero, so it would form until it had pushed the Fermi level back.", "The level (+3/+2) lies inside r²SCAN's own valence band, and would leave the gap if it moved with that edge to HSE06's. The charge +2 is stable by only 0.04 eV, which is within this method's error, so it may not be stable at all. Only the nearest neighbours are listed, so longer bonds may be left out. HSE06 often makes so wide a gap too narrow, by a few tenths of an eV or, in the widest, by over 2 eV, so levels may lie further from one edge or both than is given, and one just inside the true gap may be missed. The edges' error also passes into the formation energies of charged states, and of those with a shallow or localised carrier."]}, "run_times": {"this_property": ["Our DFT code, r²SCAN single point (20 atoms, 36 k-points): 11 s on 4 vCPUs (Intel Xeon 6975P-C).", "Our DFT code, HSE06 single point with band energies (20 atoms, 24 k-points, bands at 3 k-points): 95 s on 16 vCPUs (Intel Xeon).", "Our DFT code, r²SCAN single point with band energies (20 atoms, 80 k-points, bands at 4 k-points): 30 s on 4 vCPUs (Intel Xeon).", "Our DFT code, r²SCAN DFPT Γ-point phonons, permittivity and Born charges with their ground state (20 atoms, 36 k-points, further k-points of its own for the field's response): 43 s on 16 vCPUs (AMD EPYC).", "pydefect, finite-size charge corrections, 69 runs: 2 to 4 s each on 4 vCPUs, summing to 2.8 min.", "Its runs, timed or not, include those on the perfect crystal, and any on an element, but not those behind its hull of competing phases."]}}